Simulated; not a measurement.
{"formula": "BiSn4TeSe2", "space_group": "P2/m", "property": "optical response and colour of a metal", "method": {"name": "r²SCAN+rVV10", "program": "dft", "known_error": "In our tests on 21 metals, its reflectance near 633 nm missed the measured one by 4 percentage points in the median, but by 19 to 28 in copper, TiN and AuAl₂, and in an earlier test by 38 in VN."}, "notes": ["The spectrum is that of independent particles, without local fields or spin–orbit coupling. The free electrons' damping isn't calculated, but taken as 0.1 eV. The transitions between bands are smeared by 0.1 eV, and their lifetimes, which would smooth peaks and dips, are left out.", "A reflectance is a flat surface's at normal incidence, and the colour is that of its mirror reflection in daylight. They and ε are means over polarisations. The film is free-standing and has that mean ε, and the sunlight is AM1.5G. The sphere is far smaller than the wavelength, and a value for a range is a mean over photon energy.", "The lowest plasmon is taken as the first energy at which ε₁ rises through zero with an ε₂ under 2, or under 5 if that zero is sharp. The strongest peak of energy loss can lie far higher. Over 8 eV ε₁ often grazes zero, so the plasmon can be many eV wide, and another zero could have counted. Its energy hasn't been tested against measurement."], "structure": {"cell": {"a": 7.467, "b": 4.322, "c": 7.547, "beta": 109.17}, "sites": [["Bi", "1a", 0, 0, 0], ["Sn", "2m", 0.2653, 0, 0.7567], ["Sn", "2n", 0.2611, 0.5, 0.2504], ["Te", "1f", 0, 0.5, 0.5], ["Se", "1e", 0.5, 0.5, 0], ["Se", "1g", 0.5, 0, 0.5]], "relaxed_in": "r²SCAN+rVV10", "starting_structure": "a calculated one from the Alexandria database"}, "values": {"unscreened_plasma_energy_of_free_electrons_eV": 4.22, "least_unscreened_plasma_energy_over_polarisations_eV": 4.0, "polarisation_of_plasmon_and_onset": "in the direction in which the crystal conducts best", "lowest_plasmon_eV": 14.93, "interband_onset_eV": null, "reflectance_percent": {"450 nm": 72, "550 nm": 71, "633 nm": 71, "650 nm": 71}, "permittivity_at_633_nm": {"ε1": -15, "ε2": 42}, "interband_ε2": {"0.5 eV": 37, "0.75 eV": 19, "1 eV": 14, "1.25 eV": 45, "1.5 eV": 74, "2 eV": 40, "3 eV": 14, "5 eV": 3.1}, "plasmonic_quality_−ε1/ε2_at_633_nm": 0.35, "colour_CIELAB": {"L*": 88, "a*": 0, "b*": -1, "C*": 1}, "sunlight_absorbed_by_an_opaque_piece_percent": 32, "daylight_through_a_10_nm_film_percent": 11, "width_of_hyperbolic_range_eV": 0.0, "absorption_of_a_small_sphere_in_water_um2_per_um3": {"400 to 700 nm": 8.6, "700 to 1350 nm": 1.9}, "mean_interband_ε2_from_800_to_2500_nm": 35}, "ground_state": {"method": "r²SCAN+rVV10", "program": "dft", "energy_above_hull_meV_per_atom": 95, "magnetic_order": "none"}, "notes_on_the_results": {"notes": ["The free electrons' plasma energy is 4.22 eV (4.5 at 26° from c, 4.1 along b and 4.0 at 45° from a). The plasmon is given for light polarised in the direction in which the crystal conducts best. That polarisation's ε₁ first rises through zero at 0.87 eV, but with an ε₂ of 14 that is too damped to count as a plasmon. The lowest zero that is sharp, or has little loss, is the plasmon at 14.93 eV.", "Up to 8 eV, the mean ε₂ of the transitions between bands has local peaks of 75 at 1.5 eV and 4.8 at 6.8 eV. For light polarised in the direction in which the crystal conducts best, the ε₂ of the transitions between bands is already over 1 at 0.3 eV, the lowest energy that is looked at, so no onset is given. A clear window, in which it stays under 1 just above the plasmon, is looked for only where the plasmon lies under 5 eV.", "At 633 nm, depending on the polarisation, the reflectance runs from 70 to 72%, a contrast of 2 points.", "The absorption of a small sphere of it in water has no strong, clear peak between 0.5 and 5 eV, but rises to 170 μm² per μm³ by 5 eV. The sphere's plasmon needs ε₁ near −3.5 and a small ε₂.", "From 6.43 eV to 6.66 eV, ε₁ is negative for one polarisation and positive for another, and that is the widest of several such stretches. But to count as hyperbolic it has to be larger in size than ε₂ in both, and no such range is 0.05 eV wide. Within that stretch it comes nearest at 6.54 eV, where ε is −0.60 + 3.6i at 8° from c and 0.68 + 4.1i nearly perpendicular to the bc plane."]}, "run_times": {"this_property": ["r²SCAN+rVV10 single point with independent-particle optics (8 atoms, 250 k-points, 123 bands, k·p interpolation between the k-points): 41 s on 16 vCPUs (AMD EPYC)."]}}